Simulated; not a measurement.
{"formula": "C2H3AgN6O2", "space_group": "P2_1/c", "property": "relaxed structure and formation energy", "method": {"name": "r²SCAN+rVV10", "program": "dft", "known_error": "On molecular and organic crystals with hydrogen in our tests, none with a Hubbard U, it put 14 formation energies 0.1 eV per atom below their measured enthalpies, and made volumes 5% too small, on average. Its competing phases and elements may have used any of our builds. Put on one zero, their energies agreed within 0.13 meV per atom in nine of ten, but about one magnetic run in fifty ended in another state."}, "notes": ["The hull is built from a list of measured and predicted phases of these elements, in the same method. Most of those were relaxed by a learned potential and then loosely by DFT, which in a few left the potential's cell as it was.", "In our tests the cohesive energies of 22 transition metals missed by 0.4 eV per atom on average, and a compound carries its elements' errors in proportion.", "The formation energy leaves out zero-point energy, which matters with so much hydrogen.", "An organic compound can lie far above the hull and still keep, since its bonds change only over high barriers.", "The groups are judged by their atoms' distances, and leave out bonds to metals.", "A label such as C1 counts that element's sites, in the structure's order.", "The formation energy is relative to fcc Ag, graphite, O₂ molecules, N₂ molecules and H₂ molecules.", "Our list of phases has no other structure of this formula, so none was compared.", "r²SCAN+rVV10 puts Cu's and Ag's filled d levels too high, so such a compound's gap is typically 0.6 to 1.1 eV too narrow, and can close."], "structure": {"cell": {"a": 10.647, "b": 8.397, "c": 6.208, "beta": 102.26}, "sites": [["Ag", "4e", 0.0357, 0.0558, 0.2248], ["C", "4e", 0.2555, 0.5065, 0.237], ["C", "4e", 0.483, 0.088, 0.7548], ["O", "4e", 0.0952, 0.737, 0.0712], ["O", "4e", 0.2358, 0.5891, 0.7356], ["N", "4e", 0.1437, 0.0701, 0.7264], ["N", "4e", 0.1731, 0.2271, 0.7401], ["N", "4e", 0.2045, 0.7304, 0.686], ["N", "4e", 0.2942, 0.2502, 0.7546], ["N", "4e", 0.2921, 0.6607, 0.2575], ["N", "4e", 0.3476, 0.1064, 0.7533], ["H", "4e", 0.4592, 0.65, 0.6044], ["H", "4e", 0.5058, 0.5382, 0.2641], ["H", "4e", 0.5035, 0.1373, 0.604]], "relaxed_in": "r²SCAN+rVV10", "before_relaxation": {"source": "a measured one from the Crystallography Open Database", "space_group": "P2_1/c", "cell": {"a": 10.774, "b": 8.431, "c": 6.411, "beta": 103.82}, "sites": [["Ag", "4e", 0.0379, 0.0581, 0.2279], ["C", "4e", 0.2537, 0.5107, 0.248], ["C", "4e", 0.4787, 0.0848, 0.7483], ["O", "4e", 0.0983, 0.7463, 0.0922], ["O", "4e", 0.2406, 0.5851, 0.7659], ["N", "4e", 0.143, 0.0643, 0.7359], ["N", "4e", 0.1695, 0.2222, 0.7339], ["N", "4e", 0.2079, 0.7255, 0.711], ["N", "4e", 0.2897, 0.2463, 0.7408], ["N", "4e", 0.294, 0.664, 0.2824], ["N", "4e", 0.3436, 0.102, 0.7498], ["H", "4e", 0.471, 0.64, 0.623], ["H", "4e", 0.493, 0.518, 0.249], ["H", "4e", 0.494, 0.128, 0.612]]}}, "values": {"formation_energy_eV_per_atom": 0.07, "energy_above_hull_meV_per_atom": 533, "cohesive_energy_eV_per_atom": 4.22, "band_gap_eV": 2.53, "gap_is_direct": false, "least_direct_gap_eV": 2.54, "density_g_per_cm3": 3.07, "volume_Å3_per_atom": 9.69, "magnetic_order": "none", "covalent_groups_of_non_metals_per_formula_unit": {"C2H3N6O2": 1}, "dimensions_of_bonding": 2, "is_polar": false, "nearest_neighbours_Å": {"C–H": 1.09, "O–N": 1.25, "N–N": 1.29, "C–N": 1.34, "Ag–N": 2.26}, "neighbours": {"Ag": "2 N at 2.26 and 2.33 Å, 4 O at 2.44 to 2.95 Å and 1 Ag at 2.89 Å [2 more N at 3.04 to 3.08 Å]", "C1": "3 N (1 at 1.34 and 2 at 1.35 Å)", "C2": "3 H at 1.09 Å and 1 N at 1.45 Å", "O1": "1 N at 1.26 Å and 3 Ag (1 at 2.57, 1 at 2.69 and 1 at 2.95 Å)", "O2": "1 N at 1.25 Å and 1 Ag at 2.44 Å (N–O–Ag 106°)", "N1": "1 C at 1.34 Å, 1 N at 1.35 Å (C–N–N 106°) and 1 Ag at 2.26 Å", "N2": "2 N at 1.29 and 1.35 Å (111° apart) and 1 Ag at 2.33 Å", "N3": "2 O at 1.25 and 1.26 Å and 1 N at 1.31 Å", "N4": "2 N at 1.29 and 1.34 Å (107° apart)", "N5": "1 N at 1.31 Å and 1 C at 1.35 Å (N–N–C 118°)", "N6": "1 N at 1.34 Å and 2 C at 1.35 and 1.45 Å", "H1, H2 and H3": "1 C at 1.09 Å"}, "shortest_distances_of_other_pairs_Å": {"Ag–C": 3.19}, "lowest_mixture_of_other_formulas": [{"formula": "N2", "space_group": "P4_2/mnm", "share_of_atoms": 0.357, "formation_energy_eV_per_atom": -0.047, "structure_is_from": "the Materials Project"}, {"formula": "NH4HCO3", "space_group": "Pccn", "share_of_atoms": 0.357, "formation_energy_eV_per_atom": -0.965, "structure_is_from": "the Materials Project"}, {"formula": "C3H3O3N3", "space_group": "C2/c", "share_of_atoms": 0.143, "formation_energy_eV_per_atom": -0.711, "structure_is_from": "the Materials Project"}, {"formula": "Ag", "share_of_atoms": 0.071}, {"formula": "C", "share_of_atoms": 0.071}], "energy_above_that_mixture_meV_per_atom": 533}, "measured": ["Measured at 100 K: a = 10.774 Å, b = 8.431 Å, c = 6.411 Å and β = 103.82° (Chemistry of Materials, 2008; COD 4001174). The relaxed volume is 4.1% smaller. In the measured cell, the relaxed fractional coordinates put every atom within 0.23 Å of its measured place.", "Measured: volume 10.10 Å³/atom (100 K, diffraction)."], "notes_on_the_results": {"notes": ["DFT reaches this structure both by itself and after a learned potential has taken the relaxation's first steps. No distortion of lower symmetry was looked for, except any that an order of spins or orbitals brings, so the crystal may be unstable against one.", "Through its 4 O, Ag shares an edge with 1 Ag, and corners with 4 Ag (Ag–O–Ag 102 to 118°). That count leaves out C and N.", "The strongest bonds, judged by their lengths, form layers, and the shortest contact between those is H–H at 2.41 Å. Between atoms other than H it is C–O at 2.98 Å.", "The relaxed crystal is itself among the listed phases, and the Materials Project or the COD lists a sample in its space group.", "No moments survive from a start with parallel spins.", "The band gap is indirect, from a point near k = (0.5, 0.25, 0) to Γ. The least direct gap lies at Γ. Here k is in the reciprocal axes of the conventional cell."]}, "run_times": {"relaxation_and_ground_state": ["The learned potential PET-MAD, first guess at the structure, which DFT may not use (56 atoms): 26 s on 4 vCPUs (AMD EPYC).", "r²SCAN+rVV10 single point, 2 runs (56 atoms, 24 k-points, spin-polarised): 9 to 19 s each on 16 vCPUs (AMD EPYC).", "r²SCAN+rVV10 relaxation, 3 runs (56 atoms): from 21 s (72 k-points, 2 steps) to 47 s (24 k-points, 16 steps) on 16 vCPUs (AMD EPYC), summing to 94 s.", "r²SCAN+rVV10 single point with band energies, 2 runs (56 atoms, 24 k-points): 14 s (bands at 22 k-points) and 26 s (bands at 54 k-points) on 16 vCPUs (AMD EPYC).", "Together these used 45 vCPU-minutes."]}}